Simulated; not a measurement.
{"formula": "HfPd12Sn3", "space_group": "P4/mmm", "property": "Mössbauer parameters", "of": {"nucleus": "119Sn"}, "method": {"name": "r²SCAN", "program": "dft", "known_error": "In our tests its isomer shifts missed 27 measured ones by 0.12 mm/s on average, and its splittings were typically a quarter off, and too large for tin(II)."}, "notes": ["The parameters are for atoms at rest. Velocities are for the γ ray of 23.87 keV. The splitting has the sign of eQVzz, for the excited level's tabulated quadrupole moment Q of −132 mb (Stone, IAEA, INDC(NDS)-0833, 2021). A site's number counts its element's sites in the structure's order.", "The isomer shift is against CaSnO₃ or SnO₂, from the density at the nucleus by a straight line that is fitted to the measured shifts of 27 sites. How well it ranks similar crystals hasn't been tested.", "Spin–orbit coupling is left out, which can move the gradients at and beside Hf and Sn. In our tests it moved some heavy elements' by next to nothing, and Bi's in Bi₂Se₃ by over half."], "structure": {"cell": {"a": 3.998, "c": 15.983}, "sites": [["Hf", "1a", 0, 0, 0], ["Pd", "1c", 0.5, 0.5, 0], ["Pd", "1d", 0.5, 0.5, 0.5], ["Pd", "2h", 0.5, 0.5, 0.249], ["Pd", "4i", 0, 0.5, 0.1224], ["Pd", "4i", 0, 0.5, 0.3746], ["Sn", "1b", 0, 0, 0.5], ["Sn", "2g", 0, 0, 0.2505]], "relaxed_in": "r²SCAN", "starting_structure": "a calculated one from the Alexandria database"}, "values": {"sites": {"Sn1": {"isomer_shift_mm_per_s": 1.71, "quadrupole_splitting_mm_per_s": -0.01, "Vzz_1e21_V_per_m2": 0.101, "asymmetry": 0, "Vzz_axis": "along c"}, "Sn2": {"isomer_shift_mm_per_s": 1.72, "quadrupole_splitting_mm_per_s": -0.04, "Vzz_1e21_V_per_m2": 0.51, "asymmetry": 0, "Vzz_axis": "along c"}}, "mean_isomer_shift_mm_per_s": 1.71}, "ground_state": {"method": "r²SCAN", "program": "dft", "energy_above_hull_meV_per_atom": 0, "magnetic_order": "none"}, "notes_on_the_results": {"notes": ["By Löwdin's projections, Sn1's valence shell holds 1.43 s and 2.48 p electrons, of which the p orbital along the axis of Vzz holds 0.83 electrons, and the two across it 0.83 each on average; Sn2's valence shell holds 1.43 s and 2.50 p electrons, of which the p orbital along the axis of Vzz holds 0.84 electrons, and the two across it 0.83 each on average. These counts move charge from anions to cations, so they compare only between sites with like neighbours, and to about 0.03 electron. In our tests an imbalance of under 0.2 electron followed the gradient poorly. In a few test crystals an s electron was worth about +3.6 mm/s of shift, and a p electron −0.4."]}, "run_times": {"this_property": ["r²SCAN single point with electric field gradients (16 atoms, 726 k-points): 12 s on 16 vCPUs (AMD EPYC).", "r²SCAN single point with electric field gradients (16 atoms, 324 k-points): 45 s on 4 vCPUs (Intel Xeon).", "r²SCAN single point (16 atoms, 864 k-points): 53 s on 16 vCPUs (Intel Xeon).", "Together these used 20 vCPU-minutes."]}}